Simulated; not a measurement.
{"formula": "Fe2NiB2", "space_group": "Cmmm", "property": "magnetic ground state among collinear orders", "method": {"name": "r²SCAN", "program": "dft", "known_error": "On metals of V to Ni other than oxides and halides in our tests, it told rightly whether a magnet has a net moment or is an antiferromagnet in 82 of 96, made strong magnets' net moments 14% too large on average, and gave moments to 13 of 22 that have no magnetic order. Its competing phases and elements may have used any of our builds. Put on one zero, their energies agreed within 0.13 meV per atom in nine of ten, but about one magnetic run in fifty ended in another state."}, "notes": ["The moments are spins alone, and a site's is that within a sphere whose radius is about 0.4 of its atom's shortest bond.", "r²SCAN puts the magnetic metals Cr, Fe and Co too low in energy beside many of their compounds, so one that has been made can seem unstable, most of all where that element is among its competing phases.", "Plain r²SCAN's moments in the antiferromagnetic metals that we tested were about right where the measured ones are large, but 1 to 2 μB too high where those are about 2 μB or less. Plain r²SCAN also gives moments, small or large, to many metals that have no magnetic order."], "caution": "Some of these results are doubtful; see the notes after them.", "values": {"magnetic_order": "antiferromagnetic", "kind_of_order_is_decided_in_this_method": true, "net_moment_μB_per_formula_unit": 0.0, "site_moments_μB": {"Fe": [2.18, -2.18], "B": [0.04, -0.04]}, "list_of_orders": [{"order": "the ground state's order (spins opposed in none of the Fe–Fe pairs at 2.66 Å and 1/5 at 2.93 Å)", "energy_meV_per_magnetic_atom": -9.0}, {"order": "spins opposed in none of the Fe–Fe pairs at 2.66 Å and 2/5 at 2.93 Å", "energy_meV_per_magnetic_atom": -2.0}, {"order": "parallel spins", "energy_meV_per_magnetic_atom": 0}, {"order": "spins opposed in none of the Fe–Fe pairs at 2.66 Å and 3/5 at 2.93 Å", "energy_meV_per_magnetic_atom": 29}, {"order": "spins opposed in all of the Fe–Fe pairs at 2.66 Å and 1/5 at 2.93 Å", "energy_meV_per_magnetic_atom": 33}]}, "structure": {"cell": {"a": 2.93, "b": 10.185, "c": 2.923}, "sites": [["Fe", "4i", 0, 0.1423, 0], ["Ni", "2c", 0.5, 0, 0.5], ["B", "4j", 0, 0.2993, 0.5]], "relaxed_in": "r²SCAN", "starting_structure": "a calculated one from the Alexandria database"}, "ground_state": {"method": "r²SCAN", "program": "dft", "energy_above_hull_meV_per_atom": 106}, "notes_on_the_results": {"notes": ["By their coarse meshes of k-points, the list's energies can be several meV off.", "Spins are parallel out to 2.64 Å, and opposed in all of the Fe–Fe pairs at 2.90 Å and in none at 2.93 Å. The spins form (010) layers 2.2 to 2.9 Å apart, two up and two down.", "This is the lowest state found from 19 collinear starts. The list's distances and energies, per Fe, are from rougher runs with fewer k-points, on the structure relaxed from parallel spins. With the two compared states relaxed and with the full k-points, this state lies 12.9 meV per Fe below parallel spins. The list leaves out further states, from +34 up."]}}